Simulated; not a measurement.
{"material": "Mo₀.₂₅W₀.₇₅Te₂ on BiOBr", "family": "stacked monolayers of unlike semiconductors", "design": {"first": "BiOBr", "second": "Mo0.25W0.75Te2"}, "what": "The band offsets of one monolayer on another. The barrier for an electron is the second sheet's conduction edge less the first's, and for a hole the first's valence edge less the second's. Where a sheet's two faces are of different elements, the one named last faces the other sheet. A polar sheet's free structure may be given either way up. No sheet's stability was tested. Structures are Cartesian, in Å.", "method": "Each free sheet is relaxed in r²SCAN+rVV10 within its structure type, after a rough relaxation in PBEsol. Its band edges against the vacuum are HSE06's, with r²SCAN's shift by spin–orbit coupling. A slightly strained common cell, relaxed in r²SCAN+rVV10, adds the dipole that joining makes. It stands for a twisted or incommensurate stack, on which the spacing and binding depend. The sheets' mixing of states and screening of each other are left out, as are excitons, and an alloy is one ordered cell. All is in VASP, without spin polarisation.", "check_against_measurements": {"summary": "No barrier for electrons was scored against a measurement in this family. Five between dichalcogenides of Mo, W or Pt were missed by 0.07 eV on average (Baranowski 2017, Li 2021, Catanzaro 2023, Zhao 2024, Zhang 2025). The one that was found for another sheet, from MoS₂ into BN, is converted from two measurements for holes that disagree (Xing 2020, Huberich 2026), and the calculation is 1.3 eV under their mean. The barrier for holes failed its check, mostly through doubtful measurements that it missed by up to 2.8 eV, as from WSe₂ into SnS₂ (Zribi 2019). It was 0.4 to 0.5 eV too small into BN from three dichalcogenides (Ulstrup 2019, Sushko 2020, Magorrian 2022), and 0.4 too large from MoSe₂ into PbI₂ (Xiao 2020). From WS₂ into GaS it is 0.97 eV, against 0.58 for stoichiometric GaS and 0.92 for a sulphur-poor film (Lu 2021). The least change below is a guess from those misses. No binding energy was checked.", "properties": {"barrier for electrons": {"bar": "unchecked", "least_change_taken_as_resolved": "0.6 eV"}}, "failed": {"barrier for holes": "an error in a change of 1.12 eV, against a bar of 0.35 and 1.07 for predicting no change, mostly through three doubtful measurements among nine"}}, "warnings": ["The telluride alloy is in its prismatic form. Grown crystals with over about 8% of W are distorted semimetals instead (Rhodes et al., arXiv:1610.02480)."], "caution": "Some of these results are doubtful; see the notes after them.", "first": {"name": "BiOBr", "formula": "BiOBr", "structure_type": "square, like PbFCl", "edges_against_the_facing_vacuum_eV": {"r2SCAN": {"valence": -7.564, "conduction": -4.671}, "HSE06": {"valence": -7.965, "conduction": -4.554}, "HSE06_with_spin_orbit_shift": {"valence": -7.905, "conduction": -4.822}}, "edges_in_this_cell's_zone": ["0.43 Å⁻¹ from Γ", "Γ"], "gap_eV": 3.083, "least_direct_gap_eV": 3.576, "vacuum_rise_from_far_to_facing_side_eV": 0.0, "before_relaxing": {"symbols": ["Br", "Bi", "O", "O", "Bi", "Br"], "cell": [[3.876, 0.0, 0.0], [0.0, 3.876, 0.0], [0.0, 0.0, 19.5568]], "positions": [[0.0, 1.938, 7.0], [1.938, 0.0, 8.57], [0.0, 0.0, 9.7784], [1.938, 1.938, 9.7784], [0.0, 1.938, 10.9868], [1.938, 0.0, 12.5568]]}, "relaxed": {"symbols": ["Br", "Bi", "O", "O", "Bi", "Br"], "cell": [[3.898325, 0.0, 0.0], [0.0, 3.898325, 0.0], [0.0, 0.0, 19.696938]], "positions": [[0.0, 1.949162, 7.0], [1.949162, 0.0, 8.593389], [0.0, 0.0, 9.848469], [1.949162, 1.949162, 9.848469], [0.0, 1.949162, 11.103549], [1.949162, 0.0, 12.696938]]}}, "second": {"name": "Mo0.25W0.75Te2", "formula": "MoW3Te8", "structure_type": "trigonal prisms, with the metals ordered in a 2×2 cell", "edges_against_the_facing_vacuum_eV": {"r2SCAN": {"valence": -4.885, "conduction": -3.723}, "HSE06": {"valence": -5.062, "conduction": -3.582}, "HSE06_with_spin_orbit_shift": {"valence": -4.825, "conduction": -3.601}}, "edges_in_this_cell's_zone": ["K", "K"], "gap_eV": 1.223, "least_direct_gap_eV": 1.223, "vacuum_rise_from_far_to_facing_side_eV": -0.0, "before_relaxing": {"symbols": ["Te", "Mo", "Te", "Te", "W", "Te", "Te", "W", "Te", "Te", "W", "Te"], "cell": [[7.1788, 0.0, 0.0], [-3.5894, 6.217023, 0.0], [0.0, 0.0, 17.58497]], "positions": [[0.0, 2.072341, 7.0], [0.0, 0.0, 8.792485], [0.0, 2.072341, 10.58497], [-1.7947, 5.180853, 7.0], [-1.7947, 3.108512, 8.792485], [-1.7947, 5.180853, 10.58497], [3.5894, 2.072341, 7.0], [3.5894, 0.0, 8.792485], [3.5894, 2.072341, 10.58497], [1.7947, 5.180853, 7.0], [1.7947, 3.108512, 8.792485], [1.7947, 5.180853, 10.58497]]}, "relaxed": {"symbols": ["Te", "Mo", "Te", "Te", "W", "Te", "Te", "W", "Te", "Te", "W", "Te"], "cell": [[7.085691, 0.0, 0.0], [-3.542846, 6.136389, 0.0], [0.0, 0.0, 17.596653]], "positions": [[-0.0, 2.044153, 7.0], [-0.0, 0.0, 8.798326], [-0.0, 2.044153, 10.596653], [-1.772557, 5.114312, 7.0], [-1.767593, 3.070406, 8.798326], [-1.772557, 5.114312, 10.596653], [3.542846, 2.045463, 7.002985], [-0.0, 6.131966, 8.798326], [3.542846, 2.045463, 10.593668], [1.772557, 5.114312, 7.0], [1.767593, 3.070406, 8.798326], [1.772557, 5.114312, 10.596653]]}}, "alignment": "type III, with the conduction edge of BiOBr 0.03 eV below the valence edge of Mo₀.₂₅W₀.₇₅Te₂", "barriers_from_first_into_second_eV": {"electron": 1.249, "hole": -3.109}, "stack": {"principal_strains": [[-0.0022, -0.0208], [0.0222, 0.0022]], "spacing_A": 3.674, "rigid_binding_meV_per_A2": 13.71, "rise_of_second_sheet_by_the_dipole_eV": 0.029, "before_relaxing": {"symbols": ["Br", "Bi", "O", "O", "Bi", "Br", "Br", "Bi", "O", "O", "Bi", "Br", "Br", "Bi", "O", "O", "Bi", "Br", "Br", "Bi", "O", "O", "Bi", "Br", "Br", "Bi", "O", "O", "Bi", "Br", "Br", "Bi", "O", "O", "Bi", "Br", "Br", "Bi", "O", "O", "Bi", "Br", "Br", "Bi", "O", "O", "Bi", "Br", "Br", "Bi", "O", "O", "Bi", "Br", "Br", "Bi", "O", "O", "Bi", "Br", "Br", "Bi", "O", "O", "Bi", "Br", "Br", "Bi", "O", "O", "Bi", "Br", "Br", "Bi", "O", "O", "Bi", "Br", "Br", "Bi", "O", "O", "Bi", "Br", "Br", "Bi", "O", "O", "Bi", "Br", "Te", "Mo", "Te", "Te", "W", "Te", "Te", "W", "Te", "Te", "W", "Te", "Te", "Mo", "Te", "Te", "W", "Te", "Te", "W", "Te", "Te", "W", "Te", "Te", "Mo", "Te", "Te", "W", "Te", "Te", "W", "Te", "Te", "W", "Te", "Te", "Mo", "Te", "Te", "W", "Te", "Te", "W", "Te", "Te", "W", "Te", "Te", "Mo", "Te", "Te", "W", "Te", "Te", "W", "Te", "Te", "W", "Te"], "cell": [[12.300212, 0.0, 0.0], [6.150106, 18.106974, 0.0], [0.0, 0.0, 26.758591]], "positions": [[15.375265, 15.089146, 7.0], [12.915223, 16.296277, 8.593389], [14.760255, 16.899843, 9.848469], [13.530234, 14.48558, 9.848469], [15.375265, 15.089146, 11.103549], [12.915223, 16.296277, 12.696938], [4.305074, 11.467751, 7.0], [14.145244, 12.674882, 8.593389], [15.990276, 13.278448, 9.848469], [14.760255, 10.864185, 9.848469], [4.305074, 11.467751, 11.103549], [14.145244, 12.674882, 12.696938], [11.685201, 13.882014, 7.0], [9.22516, 15.089145, 8.593389], [11.070191, 15.692711, 9.848469], [9.84017, 13.278448, 9.848469], [11.685201, 13.882014, 11.103549], [9.22516, 15.089145, 12.696938], [12.915223, 10.260619, 7.0], [10.455181, 11.46775, 8.593389], [12.300212, 12.071316, 9.848469], [11.070191, 9.657053, 9.848469], [12.915223, 10.260619, 11.103549], [10.455181, 11.46775, 12.696938], [14.145244, 6.639224, 7.0], [11.685202, 7.846356, 8.593389], [13.530233, 8.449921, 9.848469], [12.300212, 6.035659, 9.848469], [14.145244, 6.639224, 11.103549], [11.685202, 7.846356, 12.696938], [7.995138, 12.674882, 7.0], [5.535096, 13.882014, 8.593389], [7.380127, 14.485579, 9.848469], [6.150107, 12.071317, 9.848469], [7.995138, 12.674882, 11.103549], [5.535096, 13.882014, 12.696938], [9.225159, 9.053488, 7.0], [6.765117, 10.260619, 8.593389], [8.610149, 10.864184, 9.848469], [7.380128, 8.449922, 9.848469], [9.225159, 9.053488, 11.103549], [6.765117, 10.260619, 12.696938], [10.45518, 5.432093, 7.0], [7.995138, 6.639224, 8.593389], [9.84017, 7.24279, 9.848469], [8.610149, 4.828527, 9.848469], [10.45518, 5.432093, 11.103549], [7.995138, 6.639224, 12.696938], [11.685201, 1.810698, 7.0], [9.225159, 3.017829, 8.593389], [11.070191, 3.621395, 9.848469], [9.84017, 1.207132, 9.848469], [11.685201, 1.810698, 11.103549], [9.225159, 3.017829, 12.696938], [5.535095, 7.846356, 7.0], [3.075054, 9.053487, 8.593389], [4.920085, 9.657053, 9.848469], [3.690064, 7.24279, 9.848469], [5.535095, 7.846356, 11.103549], [3.075054, 9.053487, 12.696938], [6.765116, 4.224961, 7.0], [4.305075, 5.432092, 8.593389], [6.150106, 6.035658, 9.848469], [4.920085, 3.621395, 9.848469], [6.765116, 4.224961, 11.103549], [4.305075, 5.432092, 12.696938], [7.995138, 0.603566, 7.0], [5.535096, 1.810698, 8.593389], [7.380127, 2.414263, 9.848469], [6.150106, 1e-06, 9.848469], [7.995138, 0.603566, 11.103549], [5.535096, 1.810698, 12.696938], [3.075053, 3.017829, 7.0], [12.915223, 4.224961, 8.593389], [2.460042, 4.828526, 9.848469], [1.230022, 2.414264, 9.848469], [3.075053, 3.017829, 11.103549], [12.915223, 4.224961, 12.696938], [10.45518, 17.503409, 7.0], [1.845032, 0.603566, 8.593389], [3.690064, 1.207132, 9.848469], [8.610149, 16.899843, 9.848469], [10.45518, 17.503409, 11.103549], [1.845032, 0.603566, 12.696938], [6.765117, 16.296277, 7.0], [16.605287, 17.503408, 8.593389], [0.0, 0.0, 9.848469], [17.220297, 15.692712, 9.848469], [6.765117, 16.296277, 11.103549], [16.605287, 17.503408, 12.696938], [11.585851, 12.846042, 19.758591], [12.610212, 14.655579, 17.960265], [11.585851, 12.846042, 16.161938], [11.585851, 9.222328, 19.758591], [12.60578, 11.034184, 17.960265], [11.585851, 9.222328, 16.161938], [8.510141, 14.65558, 19.755606], [9.537375, 9.227403, 17.960265], [8.510141, 14.65558, 16.164923], [8.508829, 11.034185, 19.758591], [9.537375, 12.840967, 17.960265], [8.508829, 11.034185, 16.161938], [11.585851, 5.603252, 19.758591], [12.610212, 7.41279, 17.960265], [11.585851, 5.603252, 16.161938], [11.58585, 1.979539, 19.758591], [12.605779, 3.791395, 17.960265], [11.58585, 1.979539, 16.161938], [8.510141, 7.41279, 19.755606], [9.537375, 1.984613, 17.960265], [8.510141, 7.41279, 16.164923], [8.508829, 3.791395, 19.758591], [9.537375, 5.598177, 17.960265], [8.508829, 3.791395, 16.161938], [5.435745, 9.224647, 19.758591], [6.460106, 11.034184, 17.960265], [5.435745, 9.224647, 16.161938], [5.435745, 5.600933, 19.758591], [6.455674, 7.412789, 17.960265], [5.435745, 5.600933, 16.161938], [14.660247, 11.034185, 19.755606], [3.387269, 5.606008, 17.960265], [14.660247, 11.034185, 16.164923], [14.658935, 7.41279, 19.758591], [3.387269, 9.219572, 17.960265], [14.658935, 7.41279, 16.161938], [5.435745, 1.981857, 19.758591], [6.460106, 3.791395, 17.960265], [5.435745, 1.981857, 16.161938], [11.585851, 16.465118, 19.758591], [6.455673, 0.17, 17.960265], [11.585851, 16.465118, 16.161938], [2.360035, 3.791395, 19.755606], [9.537375, 16.470192, 17.960265], [2.360035, 3.791395, 16.164923], [2.358722, 0.170001, 19.758591], [3.387269, 1.976783, 17.960265], [2.358722, 0.170001, 16.161938], [17.735957, 16.467436, 19.758591], [0.31, 0.17, 17.960265], [17.735957, 16.467436, 16.161938], [5.435745, 12.843723, 19.758591], [6.455674, 14.655579, 17.960265], [5.435745, 12.843723, 16.161938], [8.510141, 0.17, 19.755606], [15.687481, 12.848797, 17.960265], [8.510141, 0.17, 16.164923], [14.658935, 14.65558, 19.758591], [15.687481, 16.462362, 17.960265], [14.658935, 14.65558, 16.161938]]}, "relaxed": {"symbols": ["Br", "Bi", "O", "O", "Bi", "Br", "Br", "Bi", "O", "O", "Bi", "Br", "Br", "Bi", "O", "O", "Bi", "Br", "Br", "Bi", "O", "O", "Bi", "Br", "Br", "Bi", "O", "O", "Bi", "Br", "Br", "Bi", "O", "O", "Bi", "Br", "Br", "Bi", "O", "O", "Bi", "Br", "Br", "Bi", "O", "O", "Bi", "Br", "Br", "Bi", "O", "O", "Bi", "Br", "Br", "Bi", "O", "O", "Bi", "Br", "Br", "Bi", "O", "O", "Bi", "Br", "Br", "Bi", "O", "O", "Bi", "Br", "Br", "Bi", "O", "O", "Bi", "Br", "Br", "Bi", "O", "O", "Bi", "Br", "Br", "Bi", "O", "O", "Bi", "Br", "Te", "Mo", "Te", "Te", "W", "Te", "Te", "W", "Te", "Te", "W", "Te", "Te", "Mo", "Te", "Te", "W", "Te", "Te", "W", "Te", "Te", "W", "Te", "Te", "Mo", "Te", "Te", "W", "Te", "Te", "W", "Te", "Te", "W", "Te", "Te", "Mo", "Te", "Te", "W", "Te", "Te", "W", "Te", "Te", "W", "Te", "Te", "Mo", "Te", "Te", "W", "Te", "Te", "W", "Te", "Te", "W", "Te"], "cell": [[12.300212, 0.0, 0.0], [6.150106, 18.106974, 0.0], [0.0, 0.0, 27.01223]], "positions": [[15.374897, 15.086907, 7.001478], [12.916215, 16.296862, 8.611911], [14.761134, 16.897517, 9.873895], [13.531085, 14.483585, 9.895084], [15.372651, 15.090231, 11.158049], [12.927648, 16.293323, 12.76674], [4.305507, 11.467429, 7.001953], [14.146503, 12.676205, 8.613314], [15.990079, 13.277411, 9.875295], [14.759521, 10.863739, 9.897183], [4.303946, 11.466091, 11.156278], [14.142598, 12.676944, 12.774792], [11.685652, 13.880473, 7.001093], [9.224146, 15.089548, 8.61259], [11.071946, 15.691571, 9.8735], [9.840571, 13.276941, 9.894164], [11.685899, 13.882322, 11.156645], [9.24126, 15.100326, 12.752897], [12.914138, 10.259429, 7.001359], [10.457428, 11.469032, 8.61263], [12.300246, 12.069739, 9.876821], [11.070224, 9.656816, 9.895766], [12.916047, 10.26109, 11.157539], [10.454212, 11.462817, 12.77604], [14.14482, 6.640484, 7.001286], [11.684655, 7.8454, 8.612987], [13.53008, 8.449685, 9.876052], [12.299376, 6.034614, 9.894061], [14.145108, 6.637879, 11.157902], [11.685667, 7.835326, 12.769901], [7.994853, 12.67415, 7.000728], [5.53436, 13.882758, 8.613454], [7.381131, 14.485647, 9.875068], [6.151966, 12.071563, 9.894893], [7.99482, 12.67306, 11.154585], [5.540162, 13.899273, 12.760536], [9.224872, 9.053729, 7.001482], [6.765026, 10.260337, 8.61214], [8.610912, 10.862861, 9.876968], [7.378232, 8.450536, 9.895095], [9.226052, 9.055001, 11.154835], [6.766638, 10.265492, 12.773827], [10.454835, 5.433488, 7.000032], [7.995073, 6.638746, 8.613085], [9.83977, 7.24338, 9.875993], [8.610444, 4.827567, 9.891785], [10.458785, 5.431298, 11.155582], [7.984923, 6.623311, 12.757589], [11.685066, 1.810308, 7.0], [9.225651, 3.01676, 8.612065], [11.069961, 3.622016, 9.874556], [9.840418, 1.206023, 9.89189], [11.685057, 1.811032, 11.158281], [9.233391, 3.00434, 12.758579], [5.535989, 7.848124, 7.001336], [15.373531, 9.052321, 8.613172], [4.919578, 9.659207, 9.876116], [3.690642, 7.244246, 9.89571], [5.533697, 7.846784, 11.155435], [3.078885, 9.060093, 12.777682], [6.764223, 4.225893, 7.00089], [4.304228, 5.430897, 8.611875], [6.148487, 6.03576, 9.874376], [4.918067, 3.624001, 9.89187], [6.767232, 4.225631, 11.150523], [4.290193, 5.430395, 12.76314], [7.994457, 0.601955, 7.000224], [5.535019, 1.810378, 8.613237], [7.38215, 2.414273, 9.872132], [12.301254, 18.104624, 9.890899], [7.998524, 0.601987, 11.15454], [5.536442, 1.805937, 12.737333], [3.076035, 3.018755, 7.001499], [12.914031, 4.22304, 8.611856], [2.457948, 4.829985, 9.873937], [1.228941, 2.416615, 9.892242], [3.072428, 3.019492, 11.152821], [12.910212, 4.22164, 12.773051], [10.455491, 17.504387, 7.000768], [1.844632, 0.603773, 8.61336], [3.689278, 1.208222, 9.872105], [8.610785, 16.899993, 9.891694], [10.455986, 17.502194, 11.150088], [1.835139, 0.613476, 12.747925], [6.765827, 16.295694, 7.000729], [16.606031, 17.504346, 8.612235], [18.448956, 18.106572, 9.874598], [17.220333, 15.693262, 9.893423], [6.760752, 16.29638, 11.153873], [16.599378, 17.506468, 12.769601], [11.591639, 12.847673, 19.999505], [12.605977, 14.658783, 18.214606], [11.590251, 12.851901, 16.42962], [11.593675, 9.224726, 20.001277], [12.599699, 11.038408, 18.215408], [11.587798, 9.231264, 16.435231], [8.511294, 14.649235, 20.003708], [9.534431, 9.235838, 18.22466], [8.505467, 14.651761, 16.452938], [8.5115, 11.036477, 20.006171], [9.533282, 12.837223, 18.219089], [8.511765, 11.034993, 16.433761], [11.592795, 5.601137, 19.997457], [12.603439, 7.413065, 18.213175], [11.58154, 5.604078, 16.427986], [11.588221, 1.983739, 19.993349], [12.600715, 3.791407, 18.206901], [11.590035, 1.97919, 16.420252], [8.51585, 7.416192, 20.002766], [9.531893, 1.987907, 18.210084], [8.518037, 7.423218, 16.45185], [8.517522, 3.789365, 20.006208], [9.532318, 5.599886, 18.223517], [8.502257, 3.800939, 16.443646], [5.43503, 9.223566, 20.004475], [6.455496, 11.02811, 18.221276], [5.43771, 9.217855, 16.432514], [5.435007, 5.606076, 20.008589], [6.449203, 7.415622, 18.225976], [5.448608, 5.60211, 16.444979], [14.662887, 11.032428, 19.994216], [3.381962, 5.606458, 18.216929], [14.664465, 11.030151, 16.436382], [14.659716, 7.411545, 19.997797], [3.381345, 9.21418, 18.215434], [14.659818, 7.407051, 16.426634], [5.438528, 1.978058, 20.01223], [6.454942, 3.794652, 18.235056], [5.437637, 1.986073, 16.458766], [11.592425, 16.463074, 20.006677], [6.449258, 0.168077, 18.223568], [11.578035, 16.469591, 16.438725], [2.358315, 3.795252, 19.99665], [9.531158, 16.466958, 18.231249], [2.372023, 3.786305, 16.434069], [2.356998, 0.168665, 20.009003], [3.379907, 1.976166, 18.23038], [2.369935, 0.164022, 16.451191], [17.73574, 16.469203, 20.002254], [0.303284, 0.169531, 18.216944], [17.746881, 16.461029, 16.432726], [5.433859, 12.839137, 20.003795], [6.443633, 14.652622, 18.226547], [5.439094, 12.834544, 16.442996], [8.518593, 0.1713, 19.992785], [15.679226, 12.848551, 18.215787], [8.507665, 0.173133, 16.429964], [14.663495, 14.658607, 19.996307], [15.684547, 16.463482, 18.211797], [14.665433, 14.658364, 16.426546]]}}, "notes_on_the_results": {"warnings": ["Whatever its alignment is said to be, the junction has next to no gap, by HSE06's or r²SCAN's edges or at the k-points of the strained stack. Electrons can then cross between the sheets, which the stack's coarse k-mesh counts badly, so the dipole, the barriers and the type of alignment are unreliable."]}, "run_times": ["r²SCAN+rVV10 relaxation of a free sheet in VASP, on 8×8 k-points (6 atoms): 520 s on 16 vCPUs (AMD EPYC).", "r²SCAN and HSE06 bands of a free sheet in VASP, on 12×12 k-points (6 atoms): 623 s on 16 vCPUs (Intel Xeon).", "r²SCAN bands of a free sheet with spin–orbit coupling in VASP, on 24×24 k-points (6 atoms): 733 s on 16 vCPUs (AMD EPYC).", "r²SCAN+rVV10 relaxation of a free sheet in VASP, on 5×5 k-points (12 atoms): 1,601 s on 16 vCPUs (AMD EPYC).", "r²SCAN and HSE06 bands of a free sheet in VASP, on 6×6 k-points (12 atoms): 385 s on 60 vCPUs (Intel Xeon).", "r²SCAN bands of a free sheet with spin–orbit coupling in VASP, on 6×6 k-points (12 atoms): 180 s on 60 vCPUs (Intel Xeon).", "r²SCAN+rVV10 search for the stack's spacing in VASP, on 2×2 k-points (150 atoms): 9,514 s on 60 vCPUs (Intel Xeon).", "r²SCAN+rVV10 relaxation of the stack in VASP, on 2×2 k-points, 2 runs (150 atoms): 6,223 to 8,896 s each on 60 vCPUs (AMD EPYC).", "r²SCAN+rVV10 energy and dipole of the stack in VASP, on 2×2 k-points (150 atoms): 3,797 s on 60 vCPUs (Intel Xeon).", "r²SCAN+rVV10 energy and dipole of the stack's lower sheet in VASP, on 2×2 k-points (90 atoms): 2,641 s on 60 vCPUs (AMD EPYC).", "r²SCAN+rVV10 energy and dipole of the stack's upper sheet in VASP, on 2×2 k-points (60 atoms): 1,902 s on 60 vCPUs (AMD EPYC)."]}